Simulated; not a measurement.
{"formula": "BaSiN2", "space_group": "Cmce", "property": "surface energy and band edges", "of": {"face": "(0 2 1)", "termination": "SiN2, with Ba at 0.83 Å beneath it as cut"}, "method": {"name": "r²SCAN on a slab, with HSE06 for the band edges that are marked so", "program": "dft", "known_error": "In our tests on ten faces, ionisation energies were on average 0.4 eV off in HSE06 and 0.8 in r²SCAN, and up to 1.1 and 1.7 too low (MgO), and seven faces' affinities 0.3 and 0.4 eV off on average, and up to 0.9 and 1.2; the surface energy is untested."}, "notes": ["The band edges are the crystal's own, and leave out the face's states in the gap.", "The cut breaks 26.2 Ba–N (2.87 to 3.40 Å) and 3.7 Si–N (1.78 Å) bonds per nm², for the two new faces together.", "The slab is bare and stoichiometric. A learned potential (PET-OMat) chose its cut and starting positions, from which r²SCAN relaxed it, with its middle held. A reconstruction may have been missed.", "The remaining notes are on the crystal's structure and ground state.", "The gap in r²SCAN is typically 20 to 30% too narrow, by our tests."], "caution": "Some of these results are doubtful; see the notes after them.", "structure": {"cell": {"a": 5.612, "b": 11.447, "c": 7.594}, "sites": [["Ba", "8f", 0, 0.1639, 0.0639], ["Si", "8f", 0, 0.0487, 0.6402], ["N", "8e", 0.25, 0.4045, 0.25], ["N", "8f", 0, 0.1012, 0.4201]], "relaxed_in": "r²SCAN", "starting_structure": "a measured one from the Crystallography Open Database", "slab": {"atoms": 80, "thickness_A": 22.9, "surface_cell": {"a": 5.61, "b": 9.91, "gamma": 73.6}}}, "values": {"surface_energy_J_per_m2": 1.06, "ionisation_energy_eV": 3.85, "electron_affinity_eV": 0.43, "ionisation_energy_hse06_eV": 4.32, "electron_affinity_hse06_eV": 0.19, "gap_at_face_eV": 2.28, "filled_surface_states_above_valence_top_eV": 0.11, "empty_surface_states_below_conduction_bottom_eV": 1.03, "tensile_surface_stress_averaged_over_directions_N_per_m": 0.3, "outer_atoms_move_out_from_slab_middle_A": {"N": -0.26, "Si": -0.39}}, "ground_state": {"method": "r²SCAN", "program": "dft", "energy_above_hull_meV_per_atom": 0, "magnetic_order": "none"}, "notes_on_the_results": {"notes": ["The lowest of the face's empty states lies only 1.46 eV under the vacuum level, and so may reach well outside the face."]}, "run_times": {"this_property": ["The learned potential PET-OMat, first guess at the structure, which DFT may not use (16 atoms): 9 s on 4 vCPUs (AMD EPYC).", "The learned potential PET-OMat, screening and relaxations of candidate slabs, 3 runs (at most 128 atoms): from 2.6 min (1 face) to 9.2 min (13 faces) on 16 vCPUs, summing to 15 min.", "r²SCAN relaxation in a fixed cell (32 atoms, 9 k-points, cell with vacuum, 6 steps): 38 s on 4 vCPUs (Intel Xeon Platinum 8488C).", "r²SCAN relaxation in a fixed cell, 5 runs (cell with vacuum): from 18 s (48 atoms, 9 k-points, 5 steps) to 43 s (96 atoms, 3 k-points, 8 steps) on 16 vCPUs (AMD EPYC), summing to 2.5 min.", "r²SCAN single point, 5 runs: from 20 s (16 atoms, 60 k-points) to 50 s (16 atoms, 96 k-points) on 4 vCPUs, summing to 3.3 min.", "r²SCAN single point, 7 runs (cell with vacuum): from 10 s (48 atoms, 9 k-points) to 48 s (96 atoms, 8 k-points) on 16 vCPUs (AMD EPYC), summing to 2.9 min.", "r²SCAN single point with band energies, 3 runs (cell with vacuum): from 35 s (48 atoms, 12 k-points, bands at 22 k-points) to 2.0 min (96 atoms, 8 k-points, bands at 18 k-points) on 16 vCPUs (AMD EPYC), summing to 3.8 min.", "r²SCAN single point with band energies, 2 runs (16 atoms, bands at 1 k-point): 18 s (36 k-points) and 19 s (32 k-points) on 4 vCPUs (Intel Xeon).", "HSE06 single point with band energies (16 atoms, 32 k-points, bands at 4 k-points): 11 s on 16 vCPUs (AMD EPYC).", "HSE06 single point, 3 runs (cell with vacuum): from 3.2 min (32 atoms, 6 k-points) to 44 min (64 atoms, 3 k-points) on 16 vCPUs (AMD EPYC), summing to 66 min.", "Together these used 24 vCPU-hours.", "These runs were for 3 cuts of its faces together."]}}